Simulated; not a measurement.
{"formula": "MgWO4", "space_group": "Pbcn", "property": "infrared spectrum", "method": {"name": "r²SCAN, from the harmonic vibrations at Γ and the Born charges", "program": "dft", "known_error": "In our tests of r²SCAN on 200 measured infrared and Raman lines of 41 crystals, half of the frequencies were within 1.6% and nine in ten within 7%, soft ones worst, but no intensity was compared with a measurement."}, "notes": ["By symmetry, the optical modes are 7Ag + 8B1g + 7B2g + 8B3g, seen in Raman spectra alone; 10B1u + 9B2u + 10B3u, seen in infrared spectra alone; and 10Au, seen in neither.", "Only a few kinds of bond are examined in naming a mode's motion, so it may also stretch others.", "The lines are at their harmonic, transverse frequencies. Stability away from Γ wasn't calculated. Intensities are areas, averaged over directions and for a mole of the formula as it's written. A relative one has the largest as 100, and is null where symmetry forbids the line. Brackets give the direction of the field that is absorbed. Only the main shares of the kinetic energy are given.", "The values leave out spin–orbit coupling.", "The remaining notes are on the crystal's structure and ground state.", "In a wide-gap oxide of Ti, V, Nb, Ta, Mo or W, the gap in r²SCAN is typically 0 to 15% below the measured edge of absorption, by our tests."], "caution": "Some of these results are doubtful; see the notes after them.", "values": {"infrared_active_lines": 29, "strongest_line_cm-1": 751, "its_intensity_km_per_mol": 902, "total_intensity_km_per_mol": 5928, "highest_polar_longitudinal_frequency_cm-1": 894, "lines": [{"frequency_cm-1": 79, "symmetry": "Ag", "relative_intensity": null, "raman_active": true, "kinetic_energy": "W 83%, O 17%"}, {"frequency_cm-1": 87, "symmetry": "B1g", "relative_intensity": null, "raman_active": true, "kinetic_energy": "W 81%, O 19%"}, {"frequency_cm-1": 121, "symmetry": "B3u (∥ a)", "relative_intensity": 2, "raman_active": false, "kinetic_energy": "W 73%"}, {"frequency_cm-1": 128, "symmetry": "B1u (∥ c)", "relative_intensity": 0, "raman_active": false, "kinetic_energy": "W 53%, O 29%, Mg 17%"}, {"frequency_cm-1": 137, "symmetry": "B3g", "relative_intensity": null, "raman_active": true, "kinetic_energy": "W 79%, O 21%"}, {"frequency_cm-1": 155, "symmetry": "B3g", "relative_intensity": null, "raman_active": true, "kinetic_energy": "W 75%, O 25%"}, {"frequency_cm-1": 158, "symmetry": "Au", "relative_intensity": null, "raman_active": false, "kinetic_energy": "W 74%"}, {"frequency_cm-1": 162, "symmetry": "B1g", "relative_intensity": null, "raman_active": true, "kinetic_energy": "W 83%, O 17%"}, {"frequency_cm-1": 181, "symmetry": "B1u (∥ c)", "relative_intensity": 5, "raman_active": false, "kinetic_energy": "Mg 46%, O 31%, W 22%"}, {"frequency_cm-1": 187, "symmetry": "B2g", "relative_intensity": null, "raman_active": true, "kinetic_energy": "W 90%"}, {"frequency_cm-1": 193, "symmetry": "B3g", "relative_intensity": null, "raman_active": true, "kinetic_energy": "O 92%"}, {"frequency_cm-1": 193, "symmetry": "B2u (∥ b)", "relative_intensity": 3, "raman_active": false, "kinetic_energy": "Mg 54%, O 27%, W 19%"}, {"frequency_cm-1": 202, "symmetry": "Au", "relative_intensity": null, "raman_active": false, "kinetic_energy": "Mg 77%, O 21%"}, {"frequency_cm-1": 202, "symmetry": "B1u (∥ c)", "relative_intensity": 3, "raman_active": false, "kinetic_energy": "O 60%, Mg 38%"}, {"frequency_cm-1": 204, "symmetry": "Ag", "relative_intensity": null, "raman_active": true, "kinetic_energy": "O 98%"}, {"frequency_cm-1": 214, "symmetry": "B3u (∥ a)", "relative_intensity": 7, "raman_active": false, "kinetic_energy": "Mg 42%, O 42%, W 16%"}, {"frequency_cm-1": 231, "symmetry": "B1g", "relative_intensity": null, "raman_active": true, "kinetic_energy": "O 90%"}, {"frequency_cm-1": 232, "symmetry": "B3u (∥ a)", "relative_intensity": 72, "raman_active": false, "kinetic_energy": "Mg 53%, O 46%"}, {"frequency_cm-1": 264, "symmetry": "B2u (∥ b)", "relative_intensity": 21, "raman_active": false, "kinetic_energy": "Mg 67%, O 33%"}, {"frequency_cm-1": 274, "symmetry": "B3u (∥ a)", "relative_intensity": 0, "raman_active": false, "kinetic_energy": "Mg 75%, O 16%"}, {"frequency_cm-1": 276, "symmetry": "B1u (∥ c)", "relative_intensity": 2, "raman_active": false, "kinetic_energy": "Mg 62%, O 34%"}, {"frequency_cm-1": 279, "symmetry": "B2u (∥ b)", "relative_intensity": 13, "raman_active": false, "kinetic_energy": "O 64%, Mg 36%"}, {"frequency_cm-1": 282, "symmetry": "Au", "relative_intensity": null, "raman_active": false, "kinetic_energy": "Mg 78%, O 15%"}, {"frequency_cm-1": 297, "symmetry": "B3u (∥ a)", "relative_intensity": 3, "raman_active": false, "kinetic_energy": "O 78%, W 16%"}, {"frequency_cm-1": 301, "symmetry": "B2g", "relative_intensity": null, "raman_active": true, "kinetic_energy": "O 100%"}, {"frequency_cm-1": 303, "symmetry": "B3g", "relative_intensity": null, "raman_active": true, "kinetic_energy": "O 91%"}, {"frequency_cm-1": 307, "symmetry": "B1u (∥ c)", "relative_intensity": 25, "raman_active": false, "kinetic_energy": "O 78%"}, {"frequency_cm-1": 312, "symmetry": "Au", "relative_intensity": null, "raman_active": false, "kinetic_energy": "O 56%, Mg 43%"}, {"frequency_cm-1": 318, "symmetry": "B1g", "relative_intensity": null, "raman_active": true, "kinetic_energy": "O 94%"}, {"frequency_cm-1": 324, "symmetry": "Ag", "relative_intensity": null, "raman_active": true, "kinetic_energy": "O 91%"}, {"frequency_cm-1": 328, "symmetry": "B2u (∥ b)", "relative_intensity": 28, "raman_active": false, "kinetic_energy": "O 69%, Mg 22%"}, {"frequency_cm-1": 340, "symmetry": "B1u (∥ c)", "relative_intensity": 25, "raman_active": false, "kinetic_energy": "Mg 66%, O 27%"}, {"frequency_cm-1": 348, "symmetry": "Au", "relative_intensity": null, "raman_active": false, "kinetic_energy": "O 50%, Mg 41%"}, {"frequency_cm-1": 359, "symmetry": "B3u (∥ a)", "relative_intensity": 5, "raman_active": false, "kinetic_energy": "Mg 72%, O 28%"}, {"frequency_cm-1": 368, "symmetry": "B2u (∥ b)", "relative_intensity": 5, "raman_active": false, "kinetic_energy": "Mg 51%, O 49%"}, {"frequency_cm-1": 374, "symmetry": "B3g", "relative_intensity": null, "raman_active": true, "kinetic_energy": "O 98%"}, {"frequency_cm-1": 379, "symmetry": "Au", "relative_intensity": null, "raman_active": false, "kinetic_energy": "O 83%, Mg 16%"}, {"frequency_cm-1": 380, "symmetry": "Ag", "relative_intensity": null, "raman_active": true, "kinetic_energy": "O 98%"}, {"frequency_cm-1": 395, "symmetry": "B1g", "relative_intensity": null, "raman_active": true, "kinetic_energy": "O 96%"}, {"frequency_cm-1": 397, "symmetry": "B3g", "relative_intensity": null, "raman_active": true, "kinetic_energy": "O 97%"}, {"frequency_cm-1": 405, "symmetry": "B1u (∥ c)", "relative_intensity": 10, "raman_active": false, "kinetic_energy": "O 81%"}, {"frequency_cm-1": 407, "symmetry": "B2g", "relative_intensity": null, "raman_active": true, "kinetic_energy": "O 98%"}, {"frequency_cm-1": 413, "symmetry": "B3u (∥ a)", "relative_intensity": 20, "raman_active": false, "kinetic_energy": "O 85%"}, {"frequency_cm-1": 428, "symmetry": "B2g", "relative_intensity": null, "raman_active": true, "kinetic_energy": "O 100%"}, {"frequency_cm-1": 434, "symmetry": "B2u (∥ b)", "relative_intensity": 27, "raman_active": false, "kinetic_energy": "O 81%, Mg 19%"}, {"frequency_cm-1": 448, "symmetry": "B1u (∥ c)", "relative_intensity": 14, "raman_active": false, "kinetic_energy": "O 62%, Mg 37%"}, {"frequency_cm-1": 449, "symmetry": "Au", "relative_intensity": null, "raman_active": false, "kinetic_energy": "O 87%"}, {"frequency_cm-1": 461, "symmetry": "Ag", "relative_intensity": null, "raman_active": true, "kinetic_energy": "O 100%"}, {"frequency_cm-1": 484, "symmetry": "B2g", "relative_intensity": null, "raman_active": true, "kinetic_energy": "O 100%"}, {"frequency_cm-1": 494, "symmetry": "B3u (∥ a)", "relative_intensity": 11, "raman_active": false, "kinetic_energy": "O 86%"}, {"frequency_cm-1": 494, "symmetry": "B1g", "relative_intensity": null, "raman_active": true, "kinetic_energy": "O 99%"}, {"frequency_cm-1": 497, "symmetry": "Au", "relative_intensity": null, "raman_active": false, "kinetic_energy": "O 82%, Mg 18%"}, {"frequency_cm-1": 510, "symmetry": "B2u (∥ b)", "relative_intensity": 12, "raman_active": false, "kinetic_energy": "O 61%, Mg 39%"}, {"frequency_cm-1": 639, "symmetry": "B1g", "relative_intensity": null, "raman_active": true, "kinetic_energy": "O 89%", "motion": "stretches W–O"}, {"frequency_cm-1": 688, "symmetry": "B1u (∥ c)", "relative_intensity": 99, "raman_active": false, "kinetic_energy": "O 84%", "motion": "stretches W–O"}, {"frequency_cm-1": 701, "symmetry": "B3u (∥ a)", "relative_intensity": 47, "raman_active": false, "kinetic_energy": "O 95%", "motion": "stretches W–O"}, {"frequency_cm-1": 718, "symmetry": "B3u (∥ a)", "relative_intensity": 93, "raman_active": false, "kinetic_energy": "O 89%", "motion": "stretches W–O"}, {"frequency_cm-1": 719, "symmetry": "B1g", "relative_intensity": null, "raman_active": true, "kinetic_energy": "O 96%", "motion": "stretches W–O"}, {"frequency_cm-1": 723, "symmetry": "Ag", "relative_intensity": null, "raman_active": true, "kinetic_energy": "O 96%", "motion": "stretches W–O"}, {"frequency_cm-1": 735, "symmetry": "B2g", "relative_intensity": null, "raman_active": true, "kinetic_energy": "O 93%", "motion": "stretches W–O"}, {"frequency_cm-1": 746, "symmetry": "B3g", "relative_intensity": null, "raman_active": true, "kinetic_energy": "O 89%", "motion": "stretches W–O"}, {"frequency_cm-1": 751, "symmetry": "B2u (∥ b)", "relative_intensity": 100, "raman_active": false, "kinetic_energy": "O 96%", "motion": "stretches W–O"}, {"frequency_cm-1": 776, "symmetry": "Au", "relative_intensity": null, "raman_active": false, "kinetic_energy": "O 95%", "motion": "stretches W–O"}, {"frequency_cm-1": 800, "symmetry": "B1u (∥ c)", "relative_intensity": 5, "raman_active": false, "kinetic_energy": "O 90%", "motion": "stretches W–O"}, {"frequency_cm-1": 836, "symmetry": "Ag", "relative_intensity": null, "raman_active": true, "kinetic_energy": "O 100%", "motion": "stretches W–O"}, {"frequency_cm-1": 846, "symmetry": "B2u (∥ b)", "relative_intensity": 2, "raman_active": false, "kinetic_energy": "O 96%", "motion": "stretches W–O"}, {"frequency_cm-1": 850, "symmetry": "B3g", "relative_intensity": null, "raman_active": true, "kinetic_energy": "O 88%", "motion": "stretches W–O"}, {"frequency_cm-1": 945, "symmetry": "Au", "relative_intensity": null, "raman_active": false, "kinetic_energy": "O 98%", "motion": "stretches W–O"}, {"frequency_cm-1": 945, "symmetry": "B2g", "relative_intensity": null, "raman_active": true, "kinetic_energy": "O 99%", "motion": "stretches W–O"}]}, "structure": {"cell": {"a": 4.691, "b": 5.733, "c": 9.952}, "sites": [["Mg", "4a", 0, 0, 0], ["W", "4c", 0, 0.3546, 0.25], ["O", "8d", 0.1941, 0.2765, 0.0953], ["O", "8d", 0.2425, 0.0484, 0.3258]], "relaxed_in": "r²SCAN", "starting_structure": "a calculated one from the Alexandria database"}, "ground_state": {"method": "r²SCAN", "program": "dft", "energy_above_hull_meV_per_atom": 49, "magnetic_order": "none"}, "notes_on_the_results": {"notes": ["The second strongest line, at 688 cm⁻¹, is 99% as strong as the strongest, so a small error could make them change places.", "The Born charges, as means over directions and each element's atoms, are 2.48 for Mg, 6.01 for W and −2.12 for O. A line's dipole needn't follow from the mean Born charges, since their principal values run from 1.91 to 3.13 for Mg, from 4.66 to 6.99 for W and from −4.52 to −1.00 for O.", "The remaining notes are on the crystal's structure and ground state.", "The crystal lies 49 meV per atom above another structure of this formula, a measured one (COD 9013903) in space group P2/c."]}, "run_times": {"this_property": ["r²SCAN DFPT Γ-point phonons, permittivity and Born charges with their ground state (24 atoms, 36 k-points, further k-points of its own for the field's response): 88 s on 16 vCPUs (Intel Xeon)."]}}